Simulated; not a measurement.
{"material": "amorphous Ge₂₈Se₄₉S₂₃", "family": "selector and phase-change alloys", "design": {"base": "Se", "second": "Ge", "second_percent": 28, "third": "S", "third_percent": 23, "fourth": null, "fourth_percent": 0}, "nominal_atomic_percent": {"Ge": 28.0, "S": 23.0, "Se": 49.0}, "method": "One cell of this glass, which learned potentials quenched from the melt and DFT then relaxed. One cell's values scatter about the glass's. The melts were cooled under a load, which was chosen to bring six trial glasses near their measured densities. So fast a quench leaves more disorder than a real glass has, and the composition may really crystallise or unmix. VASP then calculated the cells in r²SCAN+rVV10 at one k-point, without spin. A learned potential proposes how the ions follow a strain or a field, and directions in which it slides are pinned. That can leave one cell's modulus a fifth too high. The moduli are Voigt's averages, an upper bound. Neighbours are counted within 0.4 Å of the sum of their covalent radii but not across four-membered rings, and their means are over the atoms. The mean bond length averages each kind of bond's median. The formation energy is from the elements' crystals and molecules, with no correction. The electrons' responses are plain r²SCAN's. The spectrum is of independent electrons on a finer mesh, with the empty bands raised by HSE06's shift. Tauc's line is fitted where α is 100,000 to 400,000 per cm. The index is at 1550 nm, from that spectrum alone. The index leaves out the defects' absorption, below the Tauc gap or under 0.25 eV in r²SCAN. A nearly gapless cell's index can be a fifth from the others'.", "check_against_measurements": {"summary": "Against measurements on chalcogenide films and glasses, this method's mean error, and its root-mean-square error in a change, were: density 3% low and 4% (32 cases, and 1 with no value); Young's modulus 14% low and 20% (32 cases); index 7% high and 11% (18 cases); dielectric constant κ 4% high and 24% (8 cases, and 2 with no value); Tauc gap 22% low and 29% (27 cases). Over amorphous materials of all sorts, they were 1% high and 2% for 50 bond lengths, and 1% high and 13% for 53 coordination numbers. Between like materials the Tauc gap did no better than predicting no change. There were too few cases to judge dielectric constant κ. No formation energy or thermal conductivity was compared.", "properties": {"density": {"bar": "met", "least_change_taken_as_resolved": "10%"}, "Young's modulus": {"bar": "missed, with an error in a change of 20%, against a bar of 13% and 44% for predicting no change", "least_change_taken_as_resolved": "22%"}, "refractive index": {"bar": "missed, with an error in a change of 11%, against a bar of 3.5% and 22% for predicting no change", "least_change_taken_as_resolved": "13%"}, "mean bond length": {"bar": "missed, with an error in a change of 2.7% among films, against a bar of 2% and 22% for predicting no change", "least_change_taken_as_resolved": "4%"}, "mean coordination number": {"bar": "missed, with an error in a change of 13% (15% among films), against a bar of 10% and 69% for predicting no change", "least_change_taken_as_resolved": "17%"}}, "failed": {"Tauc gap, between like materials": "an error in a change of 29%, against a bar of 9% and 24% for predicting no change"}}, "atoms_in_the_cell": {"Ge": 28, "S": 23, "Se": 49}, "density_g_per_cm3": 3.693, "youngs_modulus_gpa": 13.608, "mean_coordination": 2.56, "mean_bond_length_angstrom": 2.324, "formation_energy_ev_per_atom": -0.205, "static_dielectric_constant": 6.732, "refractive_index": 2.296, "tauc_gap_ev": 1.839, "bulk_modulus_gpa": 9.395, "shear_modulus_gpa": 5.406, "electronic_dielectric_constant": 5.213, "hse06_gap_between_levels_at_gamma_ev": 2.117, "failures": [], "structure_from_the_learned_potential": {"cubic_cell_side_angstrom": 14.34, "positions_angstrom": {"Ge": [[8.239, 13.092, 9.891], [2.294, 2.329, 11.566], [12.06, 8.145, 9.49], [13.153, 1.044, 2.357], [7.859, 10.1, 0.277], [0.793, 7.92, 10.443], [9.341, 1.84, 11.528], [2.359, 5.578, 12.572], [13.126, 0.265, 5.974], [8.432, 4.108, 0.216], [6.584, 3.602, 10.081], [11.034, 12.855, 3.718], [6.958, 4.662, 2.863], [1.616, 10.707, 2.124], [10.668, 6.881, 7.152], [0.218, 2.123, 8.852], [3.617, 13.432, 2.153], [1.032, 3.128, 0.427], [5.802, 5.241, 12.412], [4.34, 14.276, 5.407], [7.999, 11.507, 3.492], [3.806, 1.34, 8.511], [7.389, 13.116, 6.89], [10.143, 11.805, 12.695], [12.26, 3.722, 6.548], [13.458, 4.379, 3.12], [14.088, 7.991, 2.677], [4.337, 10.823, 14.268]], "S": [[1.568, 12.818, 1.432], [4.192, 5.763, 13.857], [8.468, 12.174, 14.129], [13.068, 3.771, 8.631], [11.42, 1.694, 6.138], [0.171, 1.862, 11.086], [3.418, 13.783, 7.347], [14.0, 1.38, 0.314], [10.125, 10.918, 3.23], [13.841, 4.722, 5.302], [0.148, 9.452, 1.002], [6.978, 9.919, 2.335], [0.46, 4.901, 13.544], [2.729, 4.363, 10.747], [13.203, 7.01, 11.033], [5.936, 3.02, 12.143], [2.107, 7.755, 12.229], [4.102, 12.485, 4.113], [3.377, 1.76, 4.577], [3.647, 9.848, 1.834], [10.297, 4.754, 6.54], [9.623, 8.168, 5.665], [1.23, 3.793, 2.547]], "Se": [[8.965, 3.543, 9.936], [12.238, 13.301, 1.751], [12.232, 12.444, 5.704], [2.597, 11.053, 12.643], [9.273, 11.062, 10.629], [7.141, 4.14, 5.186], [6.183, 12.549, 8.852], [2.198, 2.946, 7.805], [3.978, 11.314, 10.782], [12.927, 7.502, 7.384], [10.819, 7.484, 3.952], [5.22, 12.996, 0.474], [9.371, 13.861, 7.96], [2.044, 6.902, 8.656], [11.613, 13.701, 12.692], [14.081, 14.273, 8.109], [6.554, 3.016, 1.188], [9.638, 8.616, 14.027], [4.778, 9.228, 10.04], [7.784, 13.7, 2.622], [11.684, 2.883, 2.691], [6.556, 0.612, 5.662], [11.21, 0.565, 10.727], [7.864, 5.995, 13.245], [3.929, 1.442, 2.456], [5.861, 5.887, 10.121], [7.59, 0.232, 11.642], [9.392, 0.203, 4.122], [10.067, 2.617, 13.698], [5.984, 2.295, 8.189], [9.835, 7.399, 9.327], [2.482, 8.831, 4.916], [5.179, 5.157, 5.966], [11.413, 10.129, 13.784], [3.62, 0.562, 10.71], [9.191, 5.153, 2.23], [0.441, 10.168, 9.667], [5.979, 9.38, 13.346], [5.473, 7.181, 4.827], [2.967, 2.149, 13.832], [1.753, 7.011, 3.54], [12.695, 9.006, 4.265], [0.29, 0.856, 4.242], [5.267, 6.345, 2.641], [12.786, 6.237, 1.763], [7.291, 11.061, 5.718], [12.448, 10.443, 9.955], [3.385, 8.765, 8.187], [1.011, 10.597, 4.452]]}}, "structure_relaxed_by_dft": {"cubic_cell_side_angstrom": 14.4, "positions_angstrom": {"Ge": [[8.277, 13.184, 9.92], [2.31, 2.347, 11.592], [12.152, 8.172, 9.513], [13.212, 1.056, 2.383], [7.873, 10.16, 0.298], [0.826, 7.923, 10.492], [9.338, 1.832, 11.591], [2.387, 5.57, 12.614], [13.178, 0.305, 5.984], [8.448, 4.081, 0.252], [6.596, 3.598, 10.152], [11.056, 12.937, 3.748], [7.006, 4.672, 2.92], [1.622, 10.72, 2.098], [10.728, 6.946, 7.164], [0.257, 2.171, 8.852], [3.594, 13.461, 2.159], [1.053, 3.118, 0.418], [5.829, 5.23, 12.506], [4.334, 14.337, 5.407], [8.017, 11.583, 3.512], [3.844, 1.343, 8.529], [7.406, 13.218, 6.911], [10.157, 11.875, 12.763], [12.366, 3.782, 6.543], [13.562, 4.408, 3.118], [14.144, 8.002, 2.661], [4.346, 10.867, 14.353]], "S": [[1.557, 12.843, 1.401], [4.198, 5.748, 13.937], [8.445, 12.241, 14.175], [13.199, 3.845, 8.624], [11.492, 1.758, 6.141], [0.182, 1.892, 11.086], [3.43, 13.849, 7.371], [14.079, 1.364, 0.342], [10.156, 10.982, 3.28], [13.957, 4.772, 5.3], [0.198, 9.428, 0.962], [7.004, 9.971, 2.367], [0.477, 4.875, 13.569], [2.743, 4.382, 10.756], [13.293, 6.993, 11.048], [5.962, 3.006, 12.224], [2.133, 7.754, 12.299], [4.082, 12.523, 4.13], [3.359, 1.754, 4.559], [3.674, 9.878, 1.863], [10.395, 4.808, 6.545], [9.67, 8.222, 5.668], [1.274, 3.8, 2.537]], "Se": [[8.99, 3.546, 9.999], [12.234, 13.399, 1.768], [12.26, 12.548, 5.74], [2.599, 11.085, 12.731], [9.353, 11.179, 10.654], [7.285, 4.242, 5.244], [6.236, 12.569, 8.873], [2.262, 2.972, 7.821], [3.968, 11.342, 10.85], [12.996, 7.563, 7.381], [10.874, 7.558, 3.954], [5.241, 13.039, 0.512], [9.378, 14.008, 7.984], [2.072, 6.916, 8.702], [11.619, 13.783, 12.777], [14.136, 14.381, 8.123], [6.57, 3.008, 1.233], [9.642, 8.683, 14.043], [4.76, 9.268, 10.092], [7.807, 13.788, 2.654], [11.769, 2.922, 2.698], [6.543, 0.645, 5.679], [11.199, 0.541, 10.786], [7.885, 5.994, 13.359], [3.902, 1.416, 2.446], [5.891, 5.891, 10.217], [7.57, 0.241, 11.672], [9.401, 0.196, 4.197], [10.064, 2.583, 13.763], [6.045, 2.267, 8.245], [9.914, 7.441, 9.369], [2.48, 8.86, 4.899], [5.249, 5.094, 6.059], [11.423, 10.21, 13.865], [3.606, 0.559, 10.725], [9.245, 5.135, 2.25], [0.499, 10.159, 9.678], [5.998, 9.446, 13.409], [5.357, 7.119, 4.895], [2.981, 2.132, 13.858], [1.732, 7.016, 3.541], [12.773, 9.108, 4.209], [0.307, 0.85, 4.255], [5.225, 6.257, 2.709], [12.856, 6.235, 1.746], [7.313, 11.165, 5.744], [12.574, 10.451, 10.048], [3.356, 8.829, 8.242], [0.983, 10.603, 4.415]]}}, "run_times": ["melt and quench on a learned NEP in LAMMPS, and an anneal on PET-MAD-S 1.6, 6 runs (100 atoms): 662 to 1,151 s each on 4 vCPUs (AMD EPYC, Intel Xeon).", "r²SCAN+rVV10 relaxation in VASP, 6 runs (100 atoms): 329 to 2,571 s each on 16 vCPUs (AMD EPYC, Intel Xeon).", "r²SCAN response to a field in VASP, 4 runs (100 atoms): 1,100 to 1,760 s each on 16 vCPUs (Intel Xeon).", "r²SCAN+rVV10 force constants in VASP, 4 runs (100 atoms): 695 to 991 s each on 16 vCPUs (AMD EPYC, Intel Xeon).", "r²SCAN+rVV10 elastic constants in VASP, 6 runs (100 atoms): 583 to 1,169 s each on 16 vCPUs (AMD EPYC, Intel Xeon).", "HSE06 levels in VASP, 4 runs (100 atoms): 153 to 191 s each on 16 vCPUs (Intel Xeon).", "r²SCAN optical spectrum in VASP, 4 runs (100 atoms): 513 to 799 s each on 16 vCPUs (AMD EPYC, Intel Xeon)."]}